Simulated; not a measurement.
{"formula": "Ca2Pt9Ga6", "space_group": "P6/mmm", "property": "relaxed structure and formation energy", "method": {"name": "r²SCAN", "program": "our DFT code", "known_error": "On alloys and other crystals with few anions or none in our tests, it missed measured formation enthalpies by 0.05 eV per atom and volumes by 1.5% on average. Its competing phases and elements may have used any of our builds. Put on one zero, their energies agreed within 0.13 meV per atom in nine of ten, but about one magnetic run in fifty ended in another state."}, "notes": ["A learned potential took the relaxation's first steps, and DFT finished it. No distortion of lower symmetry was looked for, except any that an order of spins or orbitals brings, so the crystal may be unstable against one.", "The values with spin–orbit coupling rest on a further run, with no atom moved. All the others leave it out. In our tests on six compounds, our DFT code and VASP differed by 0.01 eV per atom on average in the coupling's effect on the formation energy.", "The hull is built from a list of measured and predicted phases of these elements, in the same method. Most of those were relaxed by a learned potential and then loosely by DFT, which in a few left the potential's cell as it was.", "In our tests the cohesive energies of 22 transition metals missed by 0.4 eV per atom on average, and a compound carries its elements' errors in proportion.", "The states at the Fermi level are averaged over about 0.1 eV.", "A label such as Pt1 counts that element's sites, in the structure's order.", "The formation energy is relative to fcc Ca, fcc Pt and α-Ga.", "Our list of phases has no other structure of this formula, so none was compared."], "structure": {"cell": {"a": 5.596, "c": 11.724}, "sites": [["Ca", "2e", 0, 0, 0.1956], ["Pt", "3f", 0.5, 0, 0], ["Pt", "6i", 0.5, 0, 0.332], ["Ga", "2d", "1/3", "2/3", 0.5], ["Ga", "4h", "1/3", "2/3", 0.1655]], "relaxed_in": "r²SCAN", "before_relaxation": {"source": "a calculated one from the Alexandria database", "space_group": "P6/mmm", "cell": {"a": 5.643, "c": 11.874}, "sites": [["Ca", "2e", 0, 0, 0.1992], ["Pt", "3f", 0.5, 0, 0], ["Pt", "6i", 0.5, 0, 0.3318], ["Ga", "2d", "1/3", "2/3", 0.5], ["Ga", "4h", "1/3", "2/3", 0.1654]]}}, "values": {"formation_energy_eV_per_atom": -0.775, "energy_above_hull_meV_per_atom": 82, "cohesive_energy_eV_per_atom": 5.03, "band_gap_eV": 0.0, "states_at_fermi_level_per_eV_per_atom": 0.33, "unenhanced_sommerfeld_coefficient_mJ_per_K2_per_mol_of_atoms": 0.79, "density_g_per_cm3": 11.77, "volume_Å3_per_atom": 18.7, "magnetic_order": "none", "formation_energy_with_spin_orbit_eV_per_atom": -0.743, "band_gap_with_spin_orbit_eV": 0.0, "states_at_fermi_level_with_spin_orbit_per_eV_per_atom": 0.35, "dimensions_of_bonding": 3, "is_polar": false, "nearest_neighbours_Å": {"Pt–Ga": 2.53, "Ca–Pt": 3.22}, "neighbours": {"Ca": "12 Pt (6 at 3.22 and 6 at 3.62 Å) and 6 Ga at 3.25 Å", "Pt1": "4 Ga at 2.53 Å, 4 Pt at 2.80 Å and 4 Ca at 3.62 Å", "Pt2": "4 Ga (2 at 2.53 and 2 at 2.55 Å), 4 Pt at 2.80 Å and 2 Ca at 3.22 Å", "Ga1": "6 Pt at 2.55 Å and 3 Ga at 3.23 Å", "Ga2": "6 Pt at 2.53 Å, 3 Ga at 3.23 Å and 3 Ca at 3.25 Å"}, "lowest_mixture_of_other_formulas": [{"formula": "CaPt6Ga4", "space_group": "P-6m2", "share_of_atoms": 0.647, "formation_energy_eV_per_atom": -0.813, "structure_is_from": "Alexandria"}, {"formula": "CaPt3Ga2", "space_group": "P6/mmm", "share_of_atoms": 0.353, "formation_energy_eV_per_atom": -0.938, "structure_is_from": "OQMD"}], "energy_above_that_mixture_meV_per_atom": 82}, "notes_on_the_results": {"notes": ["No lower state came from starting with parallel spins."]}, "run_times": {"relaxation_and_ground_state": ["The learned potential PET-MAD, first guess at the structure, which DFT may not use (17 atoms): 30 s on 4 vCPUs (AMD EPYC).", "Our DFT code, r²SCAN single point, 4 runs (17 atoms): from 17 s (147 k-points, light settings) to 27 s (147 k-points, spin-polarised, light settings) on 4 vCPUs (Intel Xeon), summing to 86 s.", "Our DFT code, r²SCAN single point (17 atoms, 405 k-points): 17 s on 16 vCPUs (Intel Xeon).", "Our DFT code, r²SCAN relaxation, 2 runs (17 atoms): 15 s (196 k-points, 5 steps) and 19 s (405 k-points, 4 steps) on 16 vCPUs (Intel Xeon).", "Our DFT code, r²SCAN single point with band energies (17 atoms, 196 k-points, bands at 76 k-points): 22 s on 16 vCPUs (Intel Xeon).", "Our DFT code, r²SCAN single point with density of states (17 atoms, 81 k-points, 648-point k-mesh for the density of states): 12 s on 16 vCPUs (Intel Xeon).", "Our DFT code, r²SCAN+SOC single point with density of states (17 atoms, 81 k-points, 648-point k-mesh for the density of states): 46 s on 16 vCPUs (AMD EPYC).", "Together these used 43 vCPU-minutes."]}}